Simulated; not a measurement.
{"material": "amorphous Sb₂₃Ag₁₅Ge₁₄Te₄₈", "family": "infrared chalcogenide glasses", "design": {"base": "Te", "second": "Sb", "second_percent": 23, "third": "Ge", "third_percent": 14, "fourth": "Ag", "fourth_percent": 15}, "nominal_atomic_percent": {"Ag": 15.0, "Ge": 14.0, "Sb": 23.0, "Te": 48.0}, "method": "One cell of this glass, which learned potentials quenched from the melt and DFT then relaxed. One cell's values scatter about the glass's. The melts were cooled under a load, which was chosen to bring six trial glasses near their measured densities. So fast a quench leaves more disorder than a real glass has, and the composition may really crystallise or unmix. VASP then calculated the cells in r²SCAN+rVV10 at one k-point, without spin. A cell counts as relaxed if no force is over 0.15 eV/Å. A learned potential proposes how the ions follow a strain or a field, and directions in which it slides are pinned. That can leave one cell's modulus a fifth too high. The moduli are Voigt's averages, an upper bound. Neighbours are counted within 0.4 Å of the sum of their covalent radii but not across four-membered rings, and their means are over the atoms. The mean bond length averages each kind of bond's median. The formation energy is from the elements' crystals and molecules, whose runs had their own cutoff and k-meshes, with no correction. The electrons' responses are plain r²SCAN's. The spectrum is of independent electrons on a finer mesh, with the empty bands raised by HSE06's shift. Tauc's line is fitted where α is 100,000 to 400,000 per cm. The index is at 1550 nm, from that spectrum alone. The index leaves out the defects' absorption, below the Tauc gap or under 0.25 eV in r²SCAN. A nearly gapless cell's index can be a fifth from the others'.", "check_against_measurements": {"summary": "Against measurements on chalcogenide films and glasses, this method's mean error, and its root-mean-square error in a change, were: density 3% low and 4% (32 cases, and 1 with no value); Young's modulus 14% low and 20% (32 cases); index 7% high and 11% (18 cases); dielectric constant κ 4% high and 24% (8 cases, and 2 with no value); Tauc gap 22% low and 29% (27 cases). Over amorphous materials of all sorts, they were 1% high and 2% for 50 bond lengths, and 1% high and 13% for 53 coordination numbers. Between like materials the Tauc gap did no better than predicting no change. There were too few cases to judge dielectric constant κ. No formation energy or thermal conductivity was compared.", "properties": {"density": {"bar": "met", "least_change_taken_as_resolved": "10%"}, "Young's modulus": {"bar": "missed, with an error in a change of 20%, against a bar of 13% and 44% for predicting no change", "least_change_taken_as_resolved": "22%"}, "refractive index": {"bar": "missed, with an error in a change of 11%, against a bar of 3.5% and 22% for predicting no change", "least_change_taken_as_resolved": "13%"}, "mean bond length": {"bar": "missed, with an error in a change of 2.7% among films, against a bar of 2% and 22% for predicting no change", "least_change_taken_as_resolved": "4%"}, "mean coordination number": {"bar": "missed, with an error in a change of 13% (15% among films), against a bar of 10% and 69% for predicting no change", "least_change_taken_as_resolved": "17%"}}, "failed": {"Tauc gap, between like materials": "an error in a change of 29%, against a bar of 9% and 24% for predicting no change"}}, "atoms_in_the_cell": {"Ag": 15, "Ge": 14, "Sb": 23, "Te": 48}, "density_g_per_cm3": 6.227, "youngs_modulus_gpa": 27.773, "mean_coordination": 3.4, "mean_bond_length_angstrom": 2.834, "formation_energy_ev_per_atom": 0.033, "refractive_index": 5.15, "tauc_gap_ev": 0.448, "bulk_modulus_gpa": 25.523, "shear_modulus_gpa": 10.531, "electronic_dielectric_constant": 19.423, "hse06_gap_between_levels_at_gamma_ev": 0.681, "failures": [], "structure_from_the_learned_potential": {"cubic_cell_side_angstrom": 14.387, "positions_angstrom": {"Ag": [[14.119, 4.01, 4.751], [5.433, 11.484, 11.092], [6.828, 8.993, 11.29], [8.035, 14.107, 3.031], [9.755, 10.929, 12.196], [10.893, 11.039, 9.473], [12.977, 6.344, 3.409], [3.696, 9.055, 11.029], [9.556, 12.874, 7.562], [0.47, 8.942, 3.627], [6.247, 11.041, 5.344], [7.757, 6.603, 9.832], [11.564, 3.81, 12.912], [3.359, 12.001, 5.408], [1.91, 2.08, 13.445]], "Ge": [[6.331, 7.151, 3.783], [2.534, 10.648, 9.298], [5.613, 1.351, 1.785], [7.999, 10.495, 2.649], [9.465, 2.784, 14.214], [4.363, 13.769, 10.443], [1.371, 14.185, 2.088], [5.021, 6.283, 12.621], [12.541, 8.374, 0.228], [8.663, 3.017, 7.746], [10.654, 2.597, 9.089], [8.724, 4.578, 5.749], [13.579, 12.03, 6.16], [10.521, 1.853, 3.28]], "Sb": [[4.266, 3.901, 3.941], [8.929, 7.222, 14.352], [14.27, 10.106, 11.477], [4.228, 5.863, 10.094], [2.64, 6.22, 3.397], [7.694, 0.117, 10.733], [12.492, 11.903, 1.653], [7.712, 13.033, 13.234], [4.9, 11.792, 1.716], [0.818, 0.71, 8.713], [4.842, 2.838, 7.684], [12.4, 14.173, 14.187], [11.185, 10.103, 6.169], [0.812, 5.623, 12.917], [14.025, 0.966, 3.787], [2.243, 6.102, 6.288], [4.533, 7.917, 0.326], [8.468, 9.004, 6.275], [2.622, 2.983, 9.437], [7.602, 5.403, 12.485], [13.847, 4.432, 8.779], [12.658, 2.047, 7.387], [0.81, 10.691, 14.16]], "Te": [[10.371, 0.954, 11.094], [11.362, 3.58, 5.263], [14.167, 3.111, 11.974], [0.902, 13.9, 13.906], [9.335, 0.206, 0.652], [12.774, 2.146, 1.457], [12.914, 7.696, 12.021], [9.147, 4.013, 2.241], [1.767, 13.003, 10.421], [8.007, 0.711, 6.816], [11.316, 4.909, 10.132], [8.078, 11.752, 9.887], [12.236, 13.177, 8.166], [9.551, 6.76, 7.693], [11.541, 5.885, 0.58], [7.758, 2.385, 4.244], [2.198, 9.19, 5.742], [8.839, 7.951, 3.668], [6.066, 5.73, 1.652], [0.428, 9.95, 7.806], [1.312, 13.854, 6.209], [6.959, 2.808, 13.442], [5.762, 5.628, 5.868], [13.805, 6.259, 6.531], [2.235, 3.082, 5.86], [4.774, 9.236, 3.782], [5.361, 13.76, 3.785], [4.013, 1.755, 11.554], [3.413, 4.625, 13.868], [3.525, 10.601, 13.319], [11.929, 13.441, 4.046], [6.757, 9.561, 14.048], [1.648, 6.959, 10.509], [5.494, 8.171, 8.982], [11.713, 8.534, 8.556], [12.082, 8.925, 3.741], [0.806, 8.099, 0.938], [12.285, 12.038, 11.835], [4.873, 14.326, 7.906], [9.57, 8.16, 11.736], [8.834, 12.029, 4.744], [2.923, 1.912, 1.774], [5.112, 13.962, 14.156], [4.689, 11.317, 7.77], [2.121, 11.797, 2.846], [9.982, 10.838, 0.802], [6.909, 3.627, 9.571], [0.535, 4.769, 2.231]]}}, "structure_relaxed_by_dft": {"cubic_cell_side_angstrom": 14.554, "positions_angstrom": {"Ag": [[14.338, 3.52, 4.776], [5.68, 11.473, 10.35], [6.907, 9.08, 11.383], [8.11, 14.55, 3.427], [10.229, 10.888, 12.546], [11.119, 11.229, 9.568], [13.16, 6.239, 4.281], [3.87, 9.285, 11.126], [9.456, 12.981, 7.969], [0.536, 9.13, 3.618], [6.392, 10.92, 5.526], [7.855, 6.51, 9.899], [11.696, 3.541, 12.617], [3.102, 12.164, 5.438], [1.974, 1.944, 13.658]], "Ge": [[6.392, 7.335, 3.777], [2.764, 10.784, 9.265], [5.472, 1.293, 1.77], [8.096, 10.782, 2.75], [9.706, 2.849, 14.308], [4.803, 14.101, 10.478], [1.359, 14.214, 1.977], [5.028, 6.317, 12.962], [12.558, 8.336, 0.202], [8.551, 2.838, 7.736], [10.702, 2.536, 8.985], [8.579, 4.515, 5.822], [13.711, 12.195, 6.187], [10.719, 2.181, 3.313]], "Sb": [[4.252, 4.019, 3.973], [9.038, 7.408, 14.387], [0.039, 10.117, 11.598], [4.275, 5.87, 10.433], [2.542, 6.324, 3.503], [7.852, 0.172, 11.133], [12.664, 12.027, 1.697], [7.804, 13.32, 13.698], [5.03, 11.858, 1.793], [0.813, 0.556, 8.916], [4.812, 3.298, 7.937], [12.486, 14.222, 14.296], [11.377, 10.137, 6.148], [0.802, 5.616, 13.084], [14.137, 0.88, 3.619], [2.256, 6.22, 6.433], [4.53, 8.099, 0.393], [8.632, 9.114, 6.358], [2.485, 2.936, 9.664], [7.604, 5.544, 12.662], [13.973, 4.413, 8.933], [12.81, 2.116, 7.337], [0.802, 10.663, 14.315]], "Te": [[10.606, 0.973, 11.128], [11.53, 3.846, 5.395], [14.475, 3.078, 12.044], [0.828, 13.97, 13.946], [9.424, 0.343, 0.871], [13.031, 2.073, 1.277], [13.098, 7.775, 12.125], [9.793, 4.447, 2.039], [2.183, 13.159, 10.504], [7.7, 0.375, 7.102], [11.349, 4.883, 10.04], [8.403, 11.947, 10.454], [12.192, 13.42, 8.06], [9.624, 6.787, 7.692], [11.756, 5.687, 0.092], [7.863, 2.825, 3.831], [2.079, 9.401, 5.861], [8.909, 8.159, 3.703], [6.033, 5.813, 1.743], [0.379, 10.254, 7.959], [1.31, 14.131, 6.3], [7.151, 2.914, 13.658], [5.848, 5.735, 5.866], [14.05, 6.497, 6.944], [2.276, 3.206, 5.994], [4.771, 9.379, 3.864], [5.363, 13.926, 3.779], [4.099, 1.845, 11.697], [3.379, 4.571, 14.03], [3.52, 10.644, 13.479], [12.018, 13.593, 4.02], [6.872, 9.513, 14.188], [1.745, 7.046, 10.764], [5.542, 8.113, 9.166], [11.668, 8.683, 8.687], [12.303, 8.821, 3.832], [0.668, 8.099, 0.976], [12.617, 12.102, 11.84], [4.903, 0.431, 7.812], [9.639, 8.267, 11.769], [8.807, 12.229, 4.884], [2.766, 1.918, 1.89], [5.047, 14.028, 14.292], [4.754, 11.655, 7.659], [2.208, 11.856, 2.802], [10.094, 11.114, 0.887], [7.059, 3.607, 9.733], [0.303, 4.988, 2.477]]}}, "run_times": ["melt and quench on the learned potential PET-MAD-S 1.6 (with VASP's single points, to correct its pressure), 6 runs (100 atoms): 4,669 to 4,781 s each on 4 vCPUs (AMD EPYC).", "r²SCAN+rVV10 relaxation in VASP, 6 runs (100 atoms): 673 to 1,951 s each on 16 vCPUs (AMD EPYC).", "r²SCAN response to a field in VASP (100 atoms): 4,956 s on 16 vCPUs (AMD EPYC).", "r²SCAN+rVV10 force constants in VASP (100 atoms): 656 s on 16 vCPUs (Intel Xeon).", "r²SCAN+rVV10 elastic constants in VASP, 6 runs (100 atoms): 1,015 to 3,693 s each on 16 vCPUs (AMD EPYC, Intel Xeon).", "HSE06 levels in VASP, 4 runs (100 atoms): 221 to 337 s each on 16 vCPUs (AMD EPYC, Intel Xeon).", "r²SCAN optical spectrum in VASP, 4 runs (100 atoms): 694 to 2,692 s each on 16 vCPUs (AMD EPYC).", "r²SCAN response to a field in VASP, with no result, 3 runs: 73 to 126 s each on 16 vCPUs (AMD EPYC, Intel Xeon)."]}